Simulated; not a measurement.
{"formula": "NbAu4", "space_group": "I4/mmm", "property": "Mössbauer parameters", "of": {"nucleus": "197Au"}, "method": {"name": "r²SCAN", "program": "dft", "known_error": "Those of linear gold(I) were 11 to 38% too small, and those of square-planar gold(III) up to 1.9 mm/s off, most of all where the measured one is near zero."}, "notes": ["Spin–orbit coupling is left out, which can move the gradients at and beside Au. In our tests it moved some heavy elements' by next to nothing, and Bi's in Bi₂Se₃ by over half.", "The line was fitted to shifts from −1.47 to +2.45 mm/s, so one outside that range may be further off."], "caution": "The crystal's structure or ground state is in some doubt; see the notes after the results.", "values": {"sites": {"Au1": {"isomer_shift_mm_per_s": null, "quadrupole_splitting_mm_per_s": 0.34, "Vzz_1e21_V_per_m2": 3.17, "asymmetry": 0, "Vzz_axis": "along c"}, "Au2": {"isomer_shift_mm_per_s": null, "quadrupole_splitting_mm_per_s": -0.92, "Vzz_1e21_V_per_m2": -8.72, "asymmetry": 0, "Vzz_axis": "along c"}}}, "structure": {"cell": {"a": 2.922, "c": 20.506}, "sites": [["Nb", "2a", 0, 0, 0], ["Au", "4e", 0, 0, 0.1995], ["Au", "4e", 0, 0, 0.4029]], "relaxed_in": "r²SCAN", "starting_structure": "a calculated one from the Alexandria database"}, "ground_state": {"method": "r²SCAN", "program": "dft", "energy_above_hull_meV_per_atom": 3, "magnetic_order": "none"}, "notes_on_the_results": {"notes": ["The parameters are for atoms at rest. Velocities are for the γ ray of 77.3 keV. The splitting has the sign of eQVzz, for the ground level's tabulated quadrupole moment Q of +547 mb (Stone, IAEA, INDC(NDS)-0833, 2021). A site's number counts its element's sites in the structure's order.", "At Au1 the isomer shift comes out as −0.25 mm/s.", "At Au2 the isomer shift comes out as +2.56 mm/s.", "By Löwdin's projections in the DFT code, Au1's d orbitals hold 9.78 electrons, and dxy + dx²−y² − (dxz + dyz)/2 − dz² is 0.00, with z along the axis of Vzz; Au2's d orbitals hold 9.62 electrons, and dxy + dx²−y² − (dxz + dyz)/2 − dz² is +0.03, with z along the axis of Vzz. These counts move charge from anions to cations, so they compare only between sites with like neighbours, and to about 0.03 electron. A positive imbalance makes Vzz more positive, but uneven p orbitals, which aren't counted, often outweigh it.", "The isomer shift is against a source in Pt, from the density at the nucleus by a straight line that is fitted to the measured shifts of 12 sites. It misses those by nearly a fifth of their range, so the shift isn't given as a value.", "The remaining notes are on the crystal's structure and ground state.", "Learned potentials relaxed some other structures of this formula and put them higher, and DFT didn't calculate them, so one may still be lower."]}, "run_times": {"this_property": ["r²SCAN single point with electric field gradients (5 atoms, 4,608 k-points): 82 s on 4 vCPUs (Intel Xeon).", "r²SCAN single point with electric field gradients on a coarser k-mesh as a check (5 atoms, 2,048 k-points): 20 s on 4 vCPUs (Intel Xeon).", "r²SCAN single point (5 atoms, 1,152 k-points): 12 s on 4 vCPUs (AMD EPYC).", "Together these used 7.6 vCPU-minutes."]}}